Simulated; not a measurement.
{"formula": "KSbO3", "space_group": "Fd-3m", "property": "orbital make-up of the electronic states", "method": {"name": "r²SCAN, with Löwdin's projections of the states", "program": "our DFT code", "known_error": "In our tests on 61 crystals, our DFT code and VASP agreed within 0.05 eV on a centre and 1 point on a share nine times in ten, but another choice of orbitals often changes a share by 10 to 60% of itself, and typically moves a centre by 0.1 eV, or by 0.3 for an early metal's d and 0.7 for a metal's p."}, "notes": ["Our DFT code projects the states on free atoms' orbitals, made orthogonal by Löwdin's method, and our own script averages over energy, so counts and shares are approximate.", "A shell's centre is the mean energy of the middle 80% of its filled states, over all its element's atoms, and its marks are the means around their 10% and 90% points. Its count includes its share of the bonds, so a formally empty shell has one too.", "What a shell has below the lowest energy that is counted, as in the 2s bands of N, O and F, is left out, so its count can be short.", "Energies are from the valence-band top, and states are counted down to −12 eV, or −17 for K 3p and Sb 5s. A shell may have gaps between its marks, so its centre is a mean and needn't be a level. Weight in a distant band can pull a mark far out, and the centre too.", "The shares of the highest filled and the lowest empty state are means over any states that are degenerate with them. Those within 0.3 eV can differ, since a flatter band nearby can outweigh that state.", "The rest of the states lies in shells that aren't named, such as most elements' outer s, or in no orbital, as between the atoms. Most metals' empty p shells aren't projected on, so their neighbours' counts and shares take in part of that weight.", "These states are calculated without spin–orbit coupling, which would split Sb 5p.", "The remaining notes are on the crystal's structure and ground state.", "A real form can lie above another if it is made at high pressure or temperature. DFT can also misrank two forms, as r²SCAN puts rutile above anatase, and hcp Co above bcc.", "The gap in r²SCAN is typically 20 to 30% too narrow, by our tests."], "caution": "The crystal's structure or ground state is in some doubt; see the notes after the results.", "structure": {"origin_choice": 2, "cell": {"a": 10.491}, "sites": [["K", "16c", 0, 0, 0], ["Sb", "16d", 0.5, 0.5, 0.5], ["O", "48f", 0.4305, 0.125, 0.125]], "relaxed_in": "r²SCAN", "starting_structure": "a calculated one from the Materials Project"}, "values": {"filled_shells": {"K 3p": {"electrons_per_atom": 6.0, "centre_eV": -11.5, "lower_mark_eV": -11.9, "upper_mark_eV": -11.3}, "Sb 5s": {"electrons_per_atom": 0.7, "centre_eV": -7.94, "lower_mark_eV": -9.0, "upper_mark_eV": -4.9}, "Sb 5p": {"electrons_per_atom": 1.1, "centre_eV": -4.39, "lower_mark_eV": -6.8, "upper_mark_eV": -2.4}, "O 2p": {"electrons_per_atom": 5.1, "centre_eV": -1.9, "lower_mark_eV": -5.6, "upper_mark_eV": -0.4}}, "shares_within_0.3_eV_of_the_valence_band_top_percent": {"O 2p": 98, "Sb 5p": 1, "the rest": 2}, "shares_within_0.3_eV_of_the_conduction_band_bottom_percent": {"Sb 5s": 38, "O 2p": 25, "the rest": 37}, "shares_of_the_highest_filled_state_percent": {"O 2p": 99, "the rest": 1}, "shares_of_the_lowest_empty_state_percent": {"Sb 5s": 38, "O 2p": 22, "the rest": 39}}, "ground_state": {"method": "r²SCAN", "program": "our DFT code", "energy_above_hull_meV_per_atom": 20, "magnetic_order": "none"}, "notes_on_the_results": {"notes": ["The highest energy at which K 3p holds most of the states is −11.30 eV, and the next band begins 2.25 eV above that.", "The remaining notes are on the crystal's structure and ground state.", "The crystal lies 20 meV per atom above another structure of this formula, a measured one (COD 1011292) in space group Pn-3."]}, "run_times": {"this_property": ["Our DFT code, r²SCAN single point with density of states (20 atoms, 4×4×4 k-mesh, 9×9×9 k-mesh for the density of states): 11 s on 16 vCPUs (AMD EPYC)."]}}